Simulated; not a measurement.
{"formula": "KTlGa2Cl8", "space_group": "R-3", "property": "relaxed structure and formation energy", "method": {"name": "r²SCAN+rVV10", "program": "our DFT code"}, "notes": ["A learned potential took the relaxation's first steps, and DFT finished it. No distortion of lower symmetry was looked for, except any that an order of spins or orbitals brings, so the crystal may be unstable against one.", "The values with spin–orbit coupling rest on a further run, with no atom moved. All the others leave it out. In our tests on six compounds, our DFT code and VASP differed by 0.01 eV per atom on average in the coupling's effect on the formation energy.", "The hull is built from a list of measured and predicted phases of these elements, in the same method. Most of those were relaxed by a learned potential and then loosely by DFT, which in a few left the potential's cell as it was.", "Without spin–orbit coupling, which lowers free atoms of Tl, Pb, Bi and Po, the cohesive energy is too high.", "A label such as Cl1 counts that element's sites, in the structure's order.", "The formation energy is relative to bcc K, hcp Tl, α-Ga and Cl₂ molecules.", "Our list of phases has no other structure of this formula, so none was compared.", "Without spin–orbit coupling, the gap in r²SCAN+rVV10 of a halide of Tl or Pb is typically about 10% too narrow.", "With spin–orbit coupling a gap in r²SCAN+rVV10 is usually too narrow, so it needn't be nearer the real one than the gap without."], "values": {"formation_energy_eV_per_atom": -1.591, "energy_above_hull_meV_per_atom": 7, "cohesive_energy_eV_per_atom": 3.24, "band_gap_eV": 5.32, "gap_is_direct": false, "least_direct_gap_eV": 5.35, "density_g_per_cm3": 3.26, "volume_Å3_per_atom": 28.27, "magnetic_order": "none", "formation_energy_with_spin_orbit_eV_per_atom": -1.574, "band_gap_with_spin_orbit_eV": 5.13, "least_direct_gap_with_spin_orbit_eV": 5.18, "dimensions_of_bonding": 3, "is_polar": false, "nearest_neighbours_Å": {"Ga–Cl": 2.17, "K–Cl": 3.16, "Tl–Cl": 3.38}, "neighbours": {"K": "6 Cl at 3.16 Å [KCl₆ octahedron]", "Tl": "12 Cl (6 at 3.38 and 6 at 3.82 Å)", "Ga": "4 Cl (1 at 2.17 and 3 at 2.18 Å) [GaCl₄ tetrahedron]", "Cl1": "1 Ga at 2.17 Å and 3 Tl at 3.82 Å", "Cl2": "1 Ga at 2.18 Å, 1 K at 3.16 Å and 1 Tl at 3.38 Å"}, "lowest_mixture_of_other_formulas": [{"formula": "KGaCl4", "space_group": "P2_1/c", "share_of_atoms": 0.5, "formation_energy_eV_per_atom": -1.789, "structure_is_from": "the Materials Project"}, {"formula": "TlGaCl4", "space_group": "Pnma", "share_of_atoms": 0.5, "formation_energy_eV_per_atom": -1.405, "structure_is_from": "the Materials Project"}], "energy_above_that_mixture_meV_per_atom": 7}, "structure": {"cell": {"a": 6.613, "c": 26.874}, "sites": [["K", "3a", 0, 0, 0], ["Tl", "3b", 0, 0, 0.5], ["Ga", "6c", 0, 0, 0.2409], ["Cl", "6c", 0, 0, 0.1601], ["Cl", "18f", -0.0056, 0.3945, 0.935]], "relaxed_in": "r²SCAN+rVV10", "before_relaxation": {"source": "a calculated one from the Alexandria database", "space_group": "R-3", "cell": {"a": 6.849, "c": 28.169}, "sites": [["K", "3a", 0, 0, 0], ["Tl", "3b", 0, 0, 0.5], ["Ga", "6c", 0, 0, 0.2417], ["Cl", "6c", 0, 0, 0.1638], ["Cl", "18f", 0.0023, 0.3984, 0.934]]}}, "notes_on_the_results": {"notes": ["Through its 12 Cl, Tl shares edges with 6 Tl and 6 Ga. Through its 4 Cl, Ga shares edges with 3 Tl. That count leaves out K.", "No moments survive from a start with parallel spins.", "The band gap is indirect, from a point near k = (0.52, −0.38, 0.83) to Γ. The least direct gap lies at Γ. Here k is in the reciprocal axes of the conventional cell."], "on_the_method": {"known_error": "On compounds with a large volume per atom in our tests, it missed measured formation enthalpies by 0.06 eV per atom and volumes by 1.7% on average. Its competing phases and elements may have used any of our builds. Put on one zero, their energies agreed within 0.13 meV per atom in nine of ten, but about one magnetic run in fifty ended in another state."}}, "run_times": {"relaxation_and_ground_state": ["The learned potential PET-MAD, first guess at the structure, which DFT may not use (12 atoms): 15 s on 4 vCPUs (AMD EPYC).", "Our DFT code, r²SCAN+rVV10 single point, 2 runs (12 atoms): 11 s (25 k-points) and 18 s (32 k-points, spin-polarised) on 4 vCPUs.", "Our DFT code, r²SCAN+rVV10 relaxation, 2 runs (12 atoms): 10 s (196 k-points, 2 steps) and 11 s (32 k-points, 7 steps) on 16 vCPUs (Intel Xeon).", "Our DFT code, r²SCAN+rVV10 single point with band energies (12 atoms, 32 k-points, bands at 51 k-points): 8 s on 16 vCPUs (Intel Xeon).", "Our DFT code, r²SCAN+rVV10 single point with band energies (12 atoms, 32 k-points, bands at 26 k-points): 10 s on 4 vCPUs (Intel Xeon).", "Our DFT code, r²SCAN+rVV10+SOC single point with band energies, 2 runs (12 atoms, 25 k-points): 9 s (bands at 10 k-points) and 13 s (with a search for the band edges over many further k-points) on 16 vCPUs (Intel Xeon).", "Together these used 17 vCPU-minutes."]}}